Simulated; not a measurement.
{"formula": "Ca6In5", "space_group": "Immm", "property": "electric field gradients and quadrupole couplings", "method": {"name": "r²SCAN", "program": "dft", "known_error": "In our tests on 74 crystals, 83 quadrupole couplings of various elements lay typically 10% from the measured ones, and within 25% four times in five, though small ones can be far off."}, "notes": ["The gradients are for atoms at rest. Vzz is the tensor's principal value of largest size. A coupling is the size of eQVzz/h, for the isotope's tabulated quadrupole moment Q (Stone, IAEA, INDC(NDS)-0833, 2021). A site's number counts its element's sites in the structure's order.", "Spin–orbit coupling is left out, which can move the gradients at and beside In. In our tests it moved some heavy elements' by next to nothing, and Bi's in Bi₂Se₃ by over half."], "caution": "Some of these results are doubtful; see the notes after them.", "structure": {"cell": {"a": 5.349, "b": 7.775, "c": 16.131}, "sites": [["Ca", "4g", 0, 0.2535, 0], ["Ca", "8l", 0, 0.2469, 0.3379], ["In", "2b", 0, 0.5, 0.5], ["In", "4i", 0, 0, 0.1712], ["In", "4j", 0.5, 0, 0.3282]], "relaxed_in": "r²SCAN", "starting_structure": "a calculated one from the Alexandria database"}, "values": {"sites": {"Ca1": {"Vzz_1e21_V_per_m2": -0.61, "asymmetry": 0.76, "isotope": "43Ca", "quadrupole_coupling_size_MHz": 0.601, "highest_NQR_line_MHz": 0.121}, "Ca2": {"Vzz_1e21_V_per_m2": 1.04, "asymmetry": 0.68, "isotope": "43Ca", "quadrupole_coupling_size_MHz": 1.02, "highest_NQR_line_MHz": 0.209}, "In1": {"Vzz_1e21_V_per_m2": -16.3, "asymmetry": 0.04, "Vzz_axis": "along b", "isotope": "115In", "quadrupole_coupling_size_MHz": 305, "highest_NQR_line_MHz": 50.9}, "In2": {"Vzz_1e21_V_per_m2": -3.21, "asymmetry": 0.06, "Vzz_axis": "along b", "isotope": "115In", "quadrupole_coupling_size_MHz": 60.0, "highest_NQR_line_MHz": 10.0}, "In3": {"Vzz_1e21_V_per_m2": 6.42, "asymmetry": 0.26, "Vzz_axis": "along b", "isotope": "115In", "quadrupole_coupling_size_MHz": 120, "highest_NQR_line_MHz": 19.9}}}, "ground_state": {"method": "r²SCAN", "program": "dft", "energy_above_hull_meV_per_atom": 37, "magnetic_order": "none"}, "notes_on_the_results": {"notes": ["At In3, a coarser mesh of k-points changes the gradient by 6%.", "By Löwdin's projections, In1's p orbital along the axis of Vzz holds 1.17 electrons, and the two across it 0.78 each on average; In2's p orbital along the axis of Vzz holds 0.81 electrons, and the two across it 0.75 each on average; In3's p orbital along the axis of Vzz holds 0.78 electrons, and the two across it 0.91 each on average. These counts move charge from anions to cations, so they compare only between sites with like neighbours, and to about 0.03 electron. In our tests such counts followed large changes of a gradient, but not always those of about 10%.", "At Ca1 and Ca2, a coarser mesh of k-points may change the gradient by up to a quarter, or by 0.04 × 10²¹ V/m² where it is small."]}, "run_times": {"this_property": ["r²SCAN single point with electric field gradients (11 atoms, 560 k-points): 15 s on 16 vCPUs (AMD EPYC).", "r²SCAN single point with electric field gradients (11 atoms, 243 k-points): 18 s on 4 vCPUs (AMD EPYC).", "r²SCAN single point (11 atoms, 243 k-points): 21 s on 4 vCPUs (AMD EPYC).", "Together these used 6.6 vCPU-minutes."]}}